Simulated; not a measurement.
{"formula": "Y5As2O10Br", "space_group": "C2/m", "property": "spin–orbit splittings at the band edges", "method": {"name": "r²SCAN with spin–orbit coupling", "program": "dft", "known_error": "In our tests on 11 semiconductors with no atom heavier than tellurium, r²SCAN's split-off energies were typically 5% under the measured ones (in Carrier and Wei, arXiv:cond-mat/0403409), while its gaps are usually too narrow, and its spin splittings have had only one test against measurement (Sakano et al., arXiv:1205.3005)."}, "notes": ["The bands, and so the gap, were made self-consistent with spin–orbit coupling, with no atom moved.", "The crystal has an inversion, which with time reversal keeps every level twofold, so no band's spins are split.", "Coordinates of k are in the reciprocal axes of the conventional cell.", "The remaining notes are on the crystal's structure and ground state.", "The gap in r²SCAN is typically 20 to 30% too narrow, by our tests."], "structure": {"cell": {"a": 11.992, "b": 5.542, "c": 8.761, "beta": 115.49}, "sites": [["Y", "2a", 0, 0, 0], ["Y", "4i", 0.257, 0, 0.8809], ["Y", "4i", 0.4999, 0, 0.2895], ["As", "4i", 0.2166, 0, 0.3919], ["O", "4i", 0.3668, 0, 0.4064], ["O", "8j", 0.1194, 0.2525, 0.9117], ["O", "8j", 0.1425, 0.238, 0.2409], ["Br", "2c", 0, 0, 0.5]], "relaxed_in": "r²SCAN", "starting_structure": "a guess, made by putting other elements into another crystal's structure, and relaxing or resizing it with learned potentials"}, "values": {"r²SCAN_gap_without_the_coupling_eV": 3.47, "r²SCAN_gap_with_the_coupling_eV": 3.46, "valence_top_at": "near k = (0, 0.1, 0)", "conduction_bottom_at": "zone-boundary point k = (1, 0, −0.5)", "valence_spin_splitting_meV": 0, "valence_spin_splitting_coefficient_α_eV_Å": 0, "conduction_spin_splitting_meV": 0, "conduction_spin_splitting_coefficient_α_eV_Å": 0}, "ground_state": {"method": "r²SCAN", "program": "dft", "energy_above_hull_meV_per_atom": 3, "magnetic_order": "none"}, "notes_on_the_results": {"notes": ["Without the coupling, neither edge is a threefold level that lies clear of the other bands, so no split-off energy is given."]}, "run_times": {"this_property": ["r²SCAN+SOC single point with band energies (18 atoms, 45 k-points, with a search for the band edges over many further k-points): 20 s on 16 vCPUs (AMD EPYC)."]}}